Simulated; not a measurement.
{"formula": "CsCl", "space_group": "Pm-3m", "property": "a first look at the mean thermal expansion and, from orthorhombic up, each axis's", "method": {"name": "quasi-harmonic phonons in a learned potential, starting from the crystal as relaxed in r²SCAN+rVV10", "program": "the learned potential PET-MAD", "settings": {"potential": "PET-MAD"}, "run_in": "PET-MAD", "by_quantity": ["bulk modulus: PET-MAD, Reuss's bound at 300 K, on a structure that the potential relaxed and DFT didn't", "Grüneisen parameter, linear thermal expansion: PET-MAD, quasi-harmonic to first order, on a structure that the potential relaxed and DFT didn't, at 300 K", "heat capacity: PET-MAD, quasi-harmonic to first order, at constant pressure, on a structure that the potential relaxed and DFT didn't, at 300 K"], "in_general": "The potential, not DFT, relaxes the crystal, whose phonons are calculated with it pulled and pushed. Grüneisen's relation gives the expansion, at the volume of 0 K. A potential's phonons can change erratically with strain. Which axis expands most is often wrong. The potential gives the forces and stresses. Our own scripts relax the crystal and take its compliance and force constants by finite differences, phonopy interpolates those, and the scripts sum over the modes.", "caveats": ["This first-order formula was chosen here over the full quasi-harmonic one because it matched measured expansions better, and this crystal may have been among those compared."]}, "values": {"mean_linear_thermal_expansion_at_300_K_by_a_learned_potential_in_10⁻⁶/K": 31.3, "mean_linear_thermal_expansion_from_300_to_1000_K_by_a_learned_potential_in_10⁻⁶/K": null, "mean_Grüneisen_parameter_at_300_K_by_a_learned_potential": 1.53, "thermal_pressure_coefficient_at_300_K_by_a_learned_potential_in_MPa/K": 1.76, "Reuss_bulk_modulus_at_300_K_by_a_learned_potential_in_GPa": "16.1 (and 19.4 at 0 K without vibrations)", "heat_capacity_at_constant_pressure_at_300_K_by_a_learned_potential_in_J/(K·mol_of_atoms)": 25.6, "thermal_expansion_along_a_at_300_K_by_a_learned_potential_in_10⁻⁶/K": 31.3, "thermal_expansion_along_b_at_300_K_by_a_learned_potential_in_10⁻⁶/K": 31.3, "thermal_expansion_along_c_at_300_K_by_a_learned_potential_in_10⁻⁶/K": 31.3}, "structure": {"cell": {"a": 4.085}, "sites": [["Cs", "1a", 0, 0, 0], ["Cl", "1b", 0.5, 0.5, 0.5]], "relaxed_in": "r²SCAN+rVV10", "starting_structure": "a measured one from the Crystallography Open Database"}, "notes_on_the_results": {"notes": ["Thermal expansion, quasi-harmonic to first order, in the learned potential PET-MAD, which learned r²SCAN. The potential itself relaxed the crystal, to 35.52 Å³ per atom, and every value here is for that structure, which DFT didn't relax. The phonons are on a dense mesh, with the crystal pulled and pushed a little. It leaves out electrons, spins, defects, melting and other changes of phase, and any anharmonicity beyond the modes' shift with strain.", "At 300 K the mean linear coefficient is 31.3 × 10⁻⁶/K. The mean coefficient is 27.8 at 100 K, 30.7 at 200 K, 31.5 at 400 K and 31.6 at 500 K. By 700 K its mean length has changed by over 1.7%, beyond which this first-order theory isn't trusted. At face value, and if the crystal stays solid, it gives an average of 31.6 from 300 to 1000 K, which isn't counted as a result. The modes and the stiffness are kept as at 0 K, so a real crystal's coefficient usually rises further when hot.", "At 300 K the coefficient is the mean Grüneisen parameter, 1.53, times the heat capacity, 1.15 J/(K cm³), over three times the bulk modulus, 18.7 GPa by Reuss's bound, all at the volume that zero-point motion gives at 0 K. The first two multiply to the thermal pressure coefficient, by which the pressure rises at fixed volume: 1.76 MPa/K.", "The lower half of the modes, at 51 cm⁻¹ on average and with 95% of their kinetic energy on Cs, have a Grüneisen parameter of 1.23, and add 12.6 × 10⁻⁶/K to the mean coefficient. For the upper half (112 cm⁻¹, 95% on Cl) those are 1.84 and 18.6.", "Zero-point motion changes the static crystal's volume by +0.57%, and warming to 300 K by a further +2.36%. That takes the bulk modulus from the static crystal's 19.4 GPa to 16.1. The heat capacity at 300 K is 24.6 J/(K·mol of atoms) at constant volume, and 25.6 at constant pressure."]}, "run_times": {"this_calculation": ["The learned potential PET-MAD, relaxation (2 atoms): 12 s on 4 vCPUs (AMD EPYC).", "The learned potential PET-MAD, relaxation, and quasi-harmonic phonons in supercells (2-atom unit cell): 34 s on 4 vCPUs (AMD EPYC).", "Together these used 3.1 vCPU-minutes."]}}